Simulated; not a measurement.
{"formula": "LaCoNiP2", "space_group": "I-4m2", "property": "Bader charges", "method": {"name": "r²SCAN, with Bader's analysis of the density", "program": "our DFT code", "known_error": "In our tests on over 100 crystals, our DFT code's and VASP's mean charges of an element differed by 0.01 e in the median, and by about 0.3 e at most, in perchlorates, where our DFT code's match a calculation with all the electrons."}, "notes": ["A Bader charge is not an oxidation state: in a salt it's usually smaller, and in an alloy it also counts how the atoms share the space.", "Our own script averages the atoms' charges, and gives any maximum of the density on a bond between two like atoms of a non-metal or metalloid to those atoms.", "Electrons between the atoms, as in an electride, count as an atom's unless the density has a maximum there.", "The remaining notes are on the crystal's structure and ground state.", "r²SCAN puts the magnetic metals Cr, Fe and Co too low in energy beside many of their compounds, so one that has been made can seem unstable, most of all where that element is among its competing phases.", "r²SCAN can give a metal moments that are too large, or that the real one lacks, and can choose the wrong order."], "values": {"mean_charges_e": {"La": 1.55, "Co": 0.19, "Ni": 0.06, "P": -0.9}, "mean_basin_volumes_Å3": {"La": 20.8, "Co": 11.4, "Ni": 11.6, "P": 18.4}}, "structure": {"cell": {"a": 3.809, "c": 11.115}, "sites": [["La", "2a", 0, 0, 0], ["Co", "2c", 0, 0.5, 0.25], ["Ni", "2d", 0, 0.5, 0.75], ["P", "4e", 0, 0, 0.3554]], "relaxed_in": "r²SCAN", "starting_structure": "a calculated one from the Alexandria database"}, "ground_state": {"method": "r²SCAN", "program": "our DFT code", "energy_above_hull_meV_per_atom": 10, "magnetic_order": "ferromagnetic"}, "run_times": {"this_property": ["Our DFT code, r²SCAN single point with Bader charges (5 atoms, 1,200 k-points, spin-polarised): 59 s on 4 vCPUs (AMD EPYC)."]}}